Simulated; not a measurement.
{"material": "amorphous SiO₂/largely crystalline HfO₂ with an oxide layer of 75% Li and 25% Eu", "family": "dipole layers between amorphous silica and largely crystalline hafnia", "design": {"dopant": "Li", "codopant": "Eu", "share": 25}, "added_cations_1e14_per_cm2": {"Eu": 1.81, "Li": 5.44}, "method": "Learned potentials made this structure. NEP89 quenched the two films, and PET-MAD relaxed them, and then, with every mass set to 25 u, melted the middle of the stack at 5000 K, held it at 3200 K for 4.5 ps, cooled it to 1400 K in 9 ps and then to 100 K, and relaxed it. r²SCAN in VASP at 420 eV (PAW, Γ point, dipole correction) then relaxed it for up to 12 steps, towards 0.12 eV/Å. Atoms tagged 0 stayed where the potentials put them, and those tagged 2 moved as one body. A threshold shift is the vacuum step of a blank, which is the same stack with a layer of HfO₂, less this stack's. The learned potential is poor for open 4f shells, so it melted Y in place of Eu, and only the DFT relaxation tells the two apart. There Eu is trivalent, with its 4f electrons held in the core, so their levels are left out of the gap. Our DFT code has no PAW file of Eu, Gd or Yb with 4f in the core, so VASP calculated these cells. The undoped ones are our DFT code's.", "check_against_measurements": "This method missed its check: for six elements, differences between mean shifts were 0.32 V off, where 0.25 was allowed and predicting no change gives 0.44. That supports a large change's direction, and not its size. The other quantities are unchecked. No measured shift was compared for Eu. No measured shift was compared for Li.", "limits": "There is no silicon channel, gate metal or fixed charge, and the layer was put at the interface by hand. The potentials have no explicit long-range electrostatics. PET-MAD's energies favour large dipoles more than r²SCAN's do, so it probably exaggerates differences between layers. The slab's free faces can set its gap. The melt's height is fixed by an assumed volume for each oxide, which the added thickness mostly repeats.", "note": "This is one small glass. Its step scatters from glass to glass by 0.6 to 1.2 V, depending on the layer, so only the mean of many is a prediction. A state's shares are of its weight inside VASP's PAW spheres, and another division would give other shares.", "zero_of_the_shifts": "The blank only adds HfO₂ to HfO₂, which should shift nothing, yet its vacuum step lies 0.26 ± 0.05 V from that of the stack with no layer, for an unknown cause. So the zero of these shifts is unsure by about that much, and those from the blank were mostly more negative than the measured ones.", "threshold_shift_of_all_cells_V": {"mean": -0.708, "standard_error": 0.075, "cells": 128, "mean_from_the_stack_with_no_layer": -0.443}, "r2SCAN": {"vacuum_step_hafnia_less_silica_eV": -0.706, "slab_gap_eV": 3.73, "highest_filled_state_shares": {"Si": 0.0, "O": 0.93, "Hf": 0.07, "Li": 0.0, "Eu": 0.0}, "lowest_empty_state_shares": {"Si": 0.0, "O": 0.15, "Hf": 0.82, "Li": 0.0, "Eu": 0.02}, "threshold_shift_V": -0.91, "largest_force_left_eV_per_angstrom": 0.08, "dopants": {"Eu": {"effective_coordination_number": 5.37, "oxygen_bond_angstrom": 2.303, "share_of_its_oxygens_on_Si": 0.27, "share_of_its_oxygens_on_Hf": 1.0}, "Li": {"effective_coordination_number": 3.36, "oxygen_bond_angstrom": 1.95, "share_of_its_oxygens_on_Si": 0.5, "share_of_its_oxygens_on_Hf": 0.72}}, "Si_O_Si_bridges": 41, "oxygens_on_one_Si": 14, "O_O_bonds": 0}, "structure_from_the_learned_potentials": {"cell_angstrom": [10.5, 10.5, 28.0], "elements": "Si O Si O O O O O O Si O O O O Si Si O Si O Si O O O O Si O Si Si O O Si O O Si Si Si O O O Si O Si O O O Si Si Si Si O O O O O O O O O O O Si Si O O Si O O Si O O O O Hf O O O O O O O O O O O Hf Hf Hf O Hf O O O O O Hf Hf O O Hf O Hf O O O Hf O O O O Hf Hf O O Hf O O O O Hf Hf O O Hf Hf O O Hf O O Hf O O O Hf Hf O O O Hf O Hf O Hf O Li Li Li O Li O Eu O Li O Eu O O Li", "tags": "11101010110010101110000110000110000010011010110111100110111000100001110011112122211211121222111221212222121122212221211121121112211112211221222211111111111111", "positions_angstrom": [[6.752, 8.988, 10.74], [10.422, 0.862, 10.258], [4.047, 9.784, 11.689], [9.895, 1.526, 6.224], [5.659, 4.199, 12.422], [2.95, 8.216, 5.501], [3.671, 0.845, 11.636], [3.954, 6.67, 8.926], [9.151, 2.055, 12.134], [10.254, 0.899, 11.899], [7.539, 0.433, 5.455], [5.524, 9.154, 5.426], [1.468, 7.251, 12.063], [8.316, 4.594, 7.867], [8.749, 6.008, 14.14], [4.426, 3.384, 8.749], [2.721, 3.144, 12.917], [7.214, 4.526, 9.067], [1.966, 2.459, 10.434], [0.412, 2.685, 6.766], [1.203, 8.597, 7.413], [1.874, 0.763, 8.391], [1.94, 2.366, 6.35], [7.402, 5.868, 9.966], [8.286, 6.456, 11.184], [10.326, 4.081, 6.201], [7.068, 9.426, 5.896], [8.041, 10.284, 8.496], [0.317, 2.795, 8.395], [5.944, 8.179, 9.618], [2.526, 1.972, 11.894], [9.375, 7.399, 7.447], [2.1, 6.208, 6.996], [9.219, 7.242, 5.829], [4.06, 9.236, 6.156], [2.875, 1.327, 7.201], [1.209, 1.162, 12.557], [3.12, 4.274, 8.421], [8.546, 5.795, 5.504], [5.978, 3.107, 11.335], [9.349, 4.512, 14.351], [1.636, 7.568, 6.223], [7.914, 8.039, 11.296], [5.764, 4.244, 8.396], [7.273, 3.381, 10.239], [2.677, 2.704, 16.307], [8.265, 1.59, 6.332], [4.406, 8.199, 9.139], [0.712, 6.927, 10.668], [4.703, 2.95, 10.291], [7.549, 10.26, 10.028], [0.289, 7.352, 5.296], [3.415, 0.221, 6.157], [9.838, 6.12, 10.975], [3.606, 9.024, 10.294], [9.588, 9.929, 8.16], [7.99, 5.929, 12.682], [6.502, 1.716, 11.999], [9.546, 10.155, 12.633], [7.849, 1.303, 7.911], [10.303, 8.498, 8.21], [2.657, 5.803, 8.47], [1.56, 6.008, 9.634], [7.112, 9.356, 7.528], [8.732, 4.411, 6.323], [4.313, 8.902, 7.707], [8.168, 8.371, 5.295], [1.01, 1.711, 9.385], [3.354, 9.163, 12.977], [0.159, 8.185, 9.761], [4.19, 2.051, 7.847], [7.878, 3.098, 5.83], [5.78, 0.265, 18.349], [3.925, 2.177, 15.501], [0.54, 7.994, 18.234], [9.709, 2.726, 17.59], [0.683, 4.206, 22.704], [0.788, 10.442, 19.015], [4.185, 4.206, 22.704], [0.684, 9.455, 22.705], [9.436, 1.797, 20.695], [7.495, 9.776, 14.269], [7.379, 4.094, 16.679], [7.685, 9.454, 22.704], [7.754, 6.087, 17.176], [2.332, 7.726, 13.856], [8.918, 3.176, 15.733], [4.186, 9.454, 22.704], [3.943, 6.118, 16.334], [5.935, 9.772, 20.885], [5.933, 1.799, 20.695], [9.436, 9.771, 20.884], [8.504, 8.04, 17.143], [4.216, 7.378, 14.758], [0.548, 6.961, 16.39], [2.434, 8.304, 22.275], [4.181, 7.014, 22.642], [1.196, 8.688, 15.188], [9.436, 3.055, 22.277], [5.76, 6.786, 17.063], [4.185, 5.64, 21.174], [7.687, 4.205, 22.705], [7.687, 7.013, 22.645], [4.186, 1.765, 22.651], [9.348, 9.222, 18.503], [2.434, 4.524, 20.886], [7.666, 5.694, 19.058], [3.97, 10.061, 19.014], [9.436, 4.519, 20.882], [5.935, 3.054, 22.278], [9.436, 8.304, 22.276], [4.974, 4.706, 15.253], [0.685, 7.013, 22.648], [4.186, 0.392, 21.179], [2.429, 7.05, 20.691], [5.56, 2.112, 17.8], [0.686, 1.764, 22.65], [2.003, 6.177, 15.295], [7.803, 1.093, 13.415], [2.359, 8.686, 18.948], [2.437, 1.802, 20.696], [1.238, 2.277, 15.693], [0.479, 1.321, 17.44], [2.435, 3.056, 22.279], [9.374, 1.421, 14.817], [2.962, 7.532, 17.521], [2.55, 4.021, 18.87], [5.936, 4.522, 20.886], [5.936, 7.048, 20.693], [5.706, 3.024, 16.062], [7.086, 2.383, 14.812], [4.041, 5.294, 19.033], [7.717, 10.392, 19.008], [7.686, 0.39, 21.177], [0.684, 5.641, 21.175], [9.86, 10.275, 16.888], [9.725, 5.537, 16.824], [7.685, 1.763, 22.647], [0.686, 0.392, 21.178], [5.777, 9.913, 16.685], [7.687, 5.639, 21.175], [9.438, 7.047, 20.693], [5.935, 8.305, 22.274], [2.436, 9.776, 20.887], [6.21, 5.31, 13.75], [1.085, 2.723, 13.842], [8.157, 1.808, 10.529], [2.879, 4.265, 16.816], [9.636, 4.444, 18.723], [0.927, 5.018, 19.037], [6.151, 8.384, 15.339], [2.382, 2.127, 17.869], [5.729, 6.297, 18.954], [7.426, 6.403, 15.02], [9.667, 9.546, 14.746], [5.688, 9.549, 11.815], [9.842, 7.157, 14.526], [4.195, 3.891, 13.552]]}, "structure_after_r2SCAN": {"cell_angstrom": [10.5, 10.5, 28.0], "elements": "Si O Si O O O O O O Si O O O O Si Si O Si O Si O O O O Si O Si Si O O Si O O Si Si Si O O O Si O Si O O O Si Si Si Si O O O O O O O O O O O Si Si O O Si O O Si O O O O Hf O O O O O O O O O O O Hf Hf Hf O Hf O O O O O Hf Hf O O Hf O Hf O O O Hf O O O O Hf Hf O O Hf O O O O Hf Hf O O Hf Hf O O Hf O O Hf O O O Hf Hf O O O Hf O Hf O Hf O Li Li Li O Li O Eu O Li O Eu O O Li", "tags": "11101010110010101110000110000110000010011010110111100110111000100001110011112122211211121222111221212222121122212221211121121112211112211221222211111111111111", "positions_angstrom": [[6.752, 8.945, 10.742], [10.35, 0.839, 10.188], [4.035, 9.702, 11.729], [9.895, 1.526, 6.224], [5.567, 4.131, 12.418], [2.95, 8.216, 5.501], [3.616, 0.755, 11.728], [3.954, 6.67, 8.926], [9.072, 1.932, 12.123], [10.144, 0.768, 11.815], [7.539, 0.433, 5.455], [5.524, 9.154, 5.426], [1.42, 7.198, 12.05], [8.316, 4.594, 7.867], [8.655, 5.76, 14.13], [4.426, 3.384, 8.749], [2.525, 2.962, 13.029], [7.21, 4.517, 9.064], [1.92, 2.367, 10.497], [0.412, 2.685, 6.766], [1.203, 8.597, 7.413], [1.874, 0.763, 8.391], [1.94, 2.366, 6.35], [7.371, 5.861, 9.946], [8.261, 6.394, 11.182], [10.326, 4.081, 6.201], [7.068, 9.426, 5.896], [8.041, 10.284, 8.496], [0.317, 2.795, 8.395], [5.943, 8.167, 9.605], [2.409, 1.816, 11.963], [9.375, 7.399, 7.447], [2.1, 6.208, 6.996], [9.219, 7.242, 5.829], [4.06, 9.236, 6.156], [2.875, 1.327, 7.201], [1.097, 0.928, 12.517], [3.12, 4.274, 8.421], [8.546, 5.795, 5.504], [5.938, 3.066, 11.318], [9.239, 4.248, 14.308], [1.636, 7.568, 6.223], [7.867, 7.966, 11.334], [5.764, 4.244, 8.396], [7.244, 3.38, 10.247], [2.486, 2.35, 16.247], [8.265, 1.59, 6.332], [4.404, 8.195, 9.137], [0.68, 6.892, 10.645], [4.669, 2.92, 10.278], [7.559, 10.212, 10.028], [0.289, 7.352, 5.296], [3.415, 0.221, 6.157], [9.809, 6.08, 10.918], [3.598, 8.989, 10.308], [9.588, 9.929, 8.16], [7.981, 5.774, 12.638], [6.45, 1.651, 11.923], [9.389, 10.0, 12.458], [7.849, 1.303, 7.911], [10.303, 8.498, 8.21], [2.657, 5.803, 8.47], [1.548, 5.99, 9.619], [7.112, 9.356, 7.528], [8.732, 4.411, 6.323], [4.313, 8.902, 7.707], [8.168, 8.371, 5.295], [0.985, 1.692, 9.383], [3.401, 8.992, 13.002], [0.152, 8.176, 9.76], [4.19, 2.051, 7.847], [7.878, 3.098, 5.83], [5.492, 0.059, 18.344], [3.771, 1.799, 15.523], [0.234, 7.744, 18.098], [9.507, 2.416, 17.485], [0.38, 3.742, 22.606], [0.517, 10.121, 18.924], [3.882, 3.743, 22.606], [0.381, 8.992, 22.607], [9.133, 1.333, 20.597], [7.406, 9.58, 14.21], [7.183, 3.804, 16.572], [7.382, 8.99, 22.606], [7.564, 5.771, 17.14], [2.331, 7.542, 13.834], [8.717, 2.909, 15.657], [3.883, 8.991, 22.606], [3.771, 5.776, 16.234], [5.632, 9.308, 20.787], [5.63, 1.335, 20.597], [9.133, 9.308, 20.786], [8.013, 7.799, 17.179], [4.143, 7.105, 14.75], [0.501, 6.661, 16.309], [2.131, 7.841, 22.177], [3.878, 6.551, 22.544], [1.176, 8.438, 15.169], [9.133, 2.591, 22.179], [5.533, 6.388, 17.035], [3.882, 5.176, 21.076], [7.384, 3.742, 22.607], [7.384, 6.55, 22.547], [3.883, 1.301, 22.554], [9.029, 8.949, 18.385], [2.131, 4.06, 20.788], [7.419, 5.226, 18.977], [3.676, 9.688, 18.904], [9.133, 4.055, 20.784], [5.632, 2.591, 22.18], [9.133, 7.84, 22.178], [4.774, 4.36, 15.201], [0.382, 6.549, 22.551], [3.883, -0.071, 21.081], [2.126, 6.587, 20.593], [5.367, 1.909, 17.795], [0.383, 1.3, 22.552], [1.902, 5.914, 15.092], [7.683, 0.877, 13.325], [2.059, 8.331, 18.842], [2.134, 1.338, 20.598], [1.073, 1.848, 15.624], [0.256, 0.993, 17.353], [2.132, 2.593, 22.181], [9.245, 1.211, 14.698], [2.552, 7.055, 17.432], [2.237, 3.708, 18.751], [5.633, 4.059, 20.788], [5.633, 6.584, 20.595], [5.528, 2.688, 16.002], [6.92, 2.06, 14.763], [3.762, 4.904, 18.957], [7.415, 10.101, 18.942], [7.383, -0.074, 21.079], [0.381, 5.178, 21.077], [9.58, 9.992, 16.784], [9.542, 5.356, 16.747], [7.382, 1.3, 22.549], [0.383, -0.072, 21.08], [5.534, 9.805, 16.636], [7.384, 5.175, 21.077], [9.135, 6.584, 20.595], [5.632, 7.841, 22.177], [2.133, 9.312, 20.789], [6.038, 5.13, 13.853], [0.779, 2.504, 13.828], [8.069, 1.779, 10.526], [2.597, 3.944, 16.691], [9.277, 4.015, 18.742], [0.608, 4.674, 18.967], [6.086, 8.188, 15.397], [2.152, 1.812, 17.82], [5.486, 5.773, 18.878], [7.305, 6.098, 14.989], [9.632, 9.32, 14.582], [5.689, 9.531, 11.81], [9.731, 6.927, 14.526], [4.015, 3.847, 13.438]]}, "run_times": ["melt and quench of 2 cells with the learned potential PET-MAD, 64 runs (158 atoms): 2,385 to 8,023 s each on 4 vCPUs (AMD EPYC, Intel Xeon).", "r²SCAN relaxation in VASP, 128 runs (158 atoms): 841 to 3,343 s each on 16 vCPUs (AMD EPYC, Intel Xeon).", "HSE06 single point in VASP, 4 runs (158 atoms): 1,158 to 1,667 s each on 16 vCPUs (AMD EPYC, Intel Xeon)."]}